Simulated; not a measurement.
{"title": "Br* + H* → HBr(g), at neighbouring atoms of two dimers in one row (Si–Br and Si–H) on otherwise H-covered Si(001)-2×1", "sort": "recombinative desorption", "process": "epitaxy on Si from the vapour, or its doping, pretreatment or contamination", "equation": "Br* + H* → HBr(g)", "surface": "H-covered Si(001)-2×1: rows of dimers, eight to a cell. Each dangling bond bears H, except at the reacting site. The site is neighbouring atoms of two dimers in one row (Si and Si), of which the first bears Br and the second H. In the equation, * marks a group on the surface.", "series": [{"series": "recombinative desorption, as the reaction changes (crystal: Si; face: (001)-2×1; cover of the other sites: H; site: neighbouring atoms of two dimers in one row)", "what_changes": "the reaction", "here": "Br* + H* → HBr(g), at neighbouring atoms of two dimers in one row (Si–Br and Si–H)"}, {"series": "recombinative desorption, as the site changes (reaction: Br* + H* → HBr(g); crystal: Si; face: (001)-2×1; cover of the other sites: H)", "what_changes": "the site", "here": "at neighbouring atoms of two dimers in one row (Si–Br and Si–H)"}, {"series": "recombinative desorption, as the cover of the other sites changes (reaction: Br* + H* → HBr(g); crystal: Si; face: (001)-2×1; at neighbouring atoms of two dimers in one row (Si–Br and Si–H))", "what_changes": "the cover of the other sites", "here": "H"}, {"series": "recombinative desorption, as the crystal changes (reaction: Br* + H* → HBr(g); face: (001)-2×1; cover of the other sites: H; site: neighbouring atoms of two dimers in one row)", "what_changes": "the crystal", "here": "Si, at neighbouring atoms of two dimers in one row (Si–Br and Si–H)"}, {"series": "recombinative desorption, as the site's atoms change (reaction: Br* + H* → HBr(g); crystal: Si; face: (001)-2×1; cover of the other sites: H; site: neighbouring atoms of two dimers in one row)", "what_changes": "the site's atoms", "here": "at neighbouring atoms of two dimers in one row (Si–Br and Si–H)"}], "method": {"slab": "The slab has 7 atomic layers, and was built at the bulk's r²SCAN+rVV10 lattice constants. Its lowest two layers are held, as is the underside's ending of H. The top's reconstruction and cover were chosen, and weren't tested against others. For this record DFT relaxed all but the 64 held atoms of the slab's 160 (Si₁₁₂H₄₇Br), in a periodic cell of 15.37 by 15.37 Å at 90° (2.36 nm²) that is 25 Å high.", "dft": "Plane-wave PAW DFT in our DFT code, with a cutoff of 510 eV (around which the plane waves fade out), the single k-point (0.25, 0.25), Gaussian smearing of 0.02 eV and a dipole correction. Each gas is one molecule in a box, at the same cutoff. Structures were converged on r²SCAN+rVV10's own forces, to 0.03 eV/Å unless a doubt says otherwise, by our optimiser, in which a learned potential only chooses the next point. Each energy is then a single point with a search for lower electronic states, magnetic ones included. The values in HSE06-D3(BJ), rev-vdW-DF2 and RPBE are such single points on r²SCAN+rVV10's structures, and not those methods' own minima or saddles. RPBE has no dispersion term, so can put a state that dispersion binds, as it does a large adsorbed molecule, far too high.", "search": "Paths were searched with the potential PET-MAD (PET-MAD-S 1.6, learned from r²SCAN without spin), with D3(BJ) added. From 1 choice of reacting atoms it relaxed 80 poses with the bonds half made, tried to climb from 1 of them to saddles, and drove the bonds from 10 other starts, and found 10 paths, repeats included. One of the lowest paths was then tried in DFT. Each saddle has a negative curvature in DFT, and was followed down on both sides. A lower path, or another reaction altogether, may exist.", "zero_point_terms": "They are harmonic, from the vibrations of 11 atoms at and around the reacting bonds, with all the others held. Each is for r²SCAN+rVV10's own states, and needn't suit a method whose value is between others."}, "known_errors": ["This sort of step missed our check against measurements. Against 6 measured barriers to the desorption of H₂ from Si, Ge and diamond, and of HCl and HBr from Ge, with zero-point terms added and the lowest of our mechanisms for each, r²SCAN+rVV10 was off by 0.33 eV on average (15% of their mean size), and too high in 4. On the same structures the error was 0.34 eV (15%) in HSE06-D3(BJ), 0.43 eV (19%) in rev-vdW-DF2, 0.49 eV (21%) in RPBE. Of 8 differences over 0.3 eV between those cases, r²SCAN+rVV10 had the right sign in 8, and was off by 0.63 eV (39%) on average. Most of the references rest on desorption peaks with an assumed prefactor, and are uncertain by about 15%. The largest misses, on diamond, are each for one mechanism. ", "In 94 random steps of this kind, a second search with two to four times the tries found a path more than 0.1 eV lower, or one with no barrier, in 6, where barriers averaged 1.0 eV. Six slower ones hadn't ended, and neither search can find a mechanism that wasn't among its routes.", "On our structures, mostly of non-metals, VASP's single points repeated 133 of r²SCAN+rVV10's barriers to 0.008 eV on average (1% of their mean size), and 159 reaction energies to 0.012 eV (1%). A finer k-mesh moved such values by under 0.01 eV on average (under 1%), and by 0.17 eV at most.", "Energies are electronic ones, extrapolated to no smearing, with no zero-point, thermal or entropy terms and no spin–orbit coupling. They hold for this slab and coverage, and the slab's size wasn't varied for this case."], "reacting_bonds": {"site_and_mechanism": "the two groups join and leave", "bonds_to_form": ["Br160–H159"], "bonds_to_break": ["Si15–H159"], "bonds_free_to_break_or_stay": ["Si11–Br160"]}, "outcome": "One saddle was found on the path. The path's largest rise is from the surface before the step to the products apart.", "values": [{"quantity": "barrier", "definition": "The energy of the saddle less that of the surface before the step.", "eV": {"r²SCAN+rVV10": 2.91, "HSE06-D3(BJ)": 3.01, "rev-vdW-DF2": 2.71, "RPBE": 2.68}, "agreement": "The slab's 3 methods with dispersion span 0.30 eV, or 10% of r²SCAN+rVV10's value.", "zero_point_term_to_add_eV": {"r²SCAN+rVV10": -0.15}}, {"quantity": "reverse barrier", "definition": "The energy of the saddle less that of the path's end.", "eV": {"r²SCAN+rVV10": 0.0, "HSE06-D3(BJ)": 0.09, "rev-vdW-DF2": -0.06, "RPBE": -0.03}, "agreement": "The slab's 3 methods with dispersion disagree on the sign, and span 0.15 eV.", "zero_point_term_to_add_eV": {"r²SCAN+rVV10": -0.04}}, {"quantity": "largest rise", "definition": "Each method's own largest rise from one state to a later one, between the reactants and the products, among the states that it calculated. In r²SCAN+rVV10 it's from the surface before the step to the products apart.", "eV": {"r²SCAN+rVV10": 3.23, "HSE06-D3(BJ)": 3.27, "rev-vdW-DF2": 3.17, "RPBE": 2.79}, "agreement": "The slab's 3 methods with dispersion span 0.10 eV, or 3% of r²SCAN+rVV10's value.", "zero_point_term_to_add_eV": {"r²SCAN+rVV10": -0.08}}, {"quantity": "reaction energy", "definition": "The energy of the products apart less that of the surface before the step. It's negative where the step releases energy. The surface after is the lowest of 3 relaxed forms.", "eV": {"r²SCAN+rVV10": 3.23, "HSE06-D3(BJ)": 3.27, "rev-vdW-DF2": 3.17, "RPBE": 2.79}, "agreement": "The slab's 3 methods with dispersion agree on the sign, and span 0.10 eV, or 3% of r²SCAN+rVV10's value. RPBE, without dispersion, has the same sign as r²SCAN+rVV10.", "zero_point_term_to_add_eV": {"r²SCAN+rVV10": -0.08}}, {"quantity": "reaction energy before anything leaves", "definition": "The energy of the path's end less that of the surface before the step.", "eV": {"r²SCAN+rVV10": 2.91, "HSE06-D3(BJ)": 2.92, "rev-vdW-DF2": 2.77, "RPBE": 2.72}, "agreement": "The slab's 3 methods with dispersion agree on the sign, and span 0.15 eV, or 5% of r²SCAN+rVV10's value. RPBE, without dispersion, has the same sign as r²SCAN+rVV10.", "zero_point_term_to_add_eV": {"r²SCAN+rVV10": -0.11}}, {"quantity": "desorption energy of what leaves", "definition": "The energy of the products apart less that of the path's end. It includes the surface's relaxation afterwards, and no barrier to it was searched for.", "eV": {"r²SCAN+rVV10": 0.33, "HSE06-D3(BJ)": 0.35, "rev-vdW-DF2": 0.4, "RPBE": 0.08}, "agreement": "The slab's 3 methods with dispersion agree on the sign, and span 0.07 eV, or 21% of r²SCAN+rVV10's value. RPBE, without dispersion, has the same sign as r²SCAN+rVV10.", "zero_point_term_to_add_eV": {"r²SCAN+rVV10": 0.02}}], "rate_constants": {"about": "log₁₀ of rates in s⁻¹ over one saddle at one site, by harmonic transition-state theory. Each takes its method's energies, and r²SCAN+rVV10's quantum vibrations of the atoms that the zero-point terms cover, with those under 50 cm⁻¹ raised to that. The spread is that of the methods with dispersion. It isn't the whole error, since tunnelling, other paths, anharmonic motion and the other atoms' entropy are left out. None is given where a barrier is too low for the theory, or from a molecule that the method binds by under 3kT. They haven't been checked against measurements, and aren't rates of growth or etching.", "tables": [{"of": "From the surface before the step over the saddle. The products lie above this saddle, so the whole step can be far slower.", "rates": [{"celsius": 400, "log10_per_second": {"r²SCAN+rVV10": -7.2, "HSE06-D3(BJ)": -8.0, "rev-vdW-DF2": -5.7, "RPBE": -5.5}, "spread_in_decades": 2.3}, {"celsius": 600, "log10_per_second": {"r²SCAN+rVV10": -2.3, "HSE06-D3(BJ)": -2.9, "rev-vdW-DF2": -1.2, "RPBE": -1.0}, "spread_in_decades": 1.7}, {"celsius": 800, "log10_per_second": {"r²SCAN+rVV10": 0.7, "HSE06-D3(BJ)": 0.2, "rev-vdW-DF2": 1.7, "RPBE": 1.8}, "spread_in_decades": 1.5}, {"celsius": 1000, "log10_per_second": {"r²SCAN+rVV10": 2.8, "HSE06-D3(BJ)": 2.4, "rev-vdW-DF2": 3.6, "RPBE": 3.7}, "spread_in_decades": 1.2}]}, {"of": "Backwards from the path's end over the saddle. The molecule can desorb instead, so this doesn't rank gases by how readily they react.", "rates": [{"celsius": 400, "log10_per_second": {"r²SCAN+rVV10": null, "HSE06-D3(BJ)": 12.2, "rev-vdW-DF2": null, "RPBE": null}}, {"celsius": 600, "log10_per_second": {"r²SCAN+rVV10": null, "HSE06-D3(BJ)": 12.3, "rev-vdW-DF2": null, "RPBE": null}}, {"celsius": 800, "log10_per_second": {"r²SCAN+rVV10": null, "HSE06-D3(BJ)": 12.4, "rev-vdW-DF2": null, "RPBE": null}}, {"celsius": 1000, "log10_per_second": {"r²SCAN+rVV10": null, "HSE06-D3(BJ)": 12.4, "rev-vdW-DF2": null, "RPBE": null}}]}]}, "notes": ["HSE06-D3(BJ)'s values are less sure, since the program warned of the path's end (dispersion reference change)."], "states": {"about": "All of these are r²SCAN+rVV10's, unless a key names another method. An atom's number is its place in the cell, and a bonded neighbour is any atom within about 1.3 times the sum of the covalent radii, which at a saddle can be a mere contact. Energies count from the surface before the step, with any arriving gas far away. An imaginary wavenumber is from DFT's curvature along a direction that the optimiser's model gave, so its size is a lower limit. Stiff vibrations are the harmonic ones above 1300 cm⁻¹, of the atoms around the reacting bonds alone. Bader's charges are left out where their basins were doubtful, and on a slab with covalent bonds between like atoms, where their signs can mislead. Löwdin's are on another scale, and are too positive by the electrons that their orbitals miss, as their mean shows. Atoms' moments are Hirshfeld's. A slab's gap and edges are those of the whole thin slab at its k-points, surface states and underside included, so they aren't the material's own. Those points omit Γ, so they can overstate even the slab's gap, and serve only to compare states. Where a molecule has no bound empty level, its LUMO is a state of its box. The dipole is the whole cell's, and is positive where its positive end is on top.", "in_order": [{"state": "the surface before the step", "is": "a minimum", "energy_eV": 0.0, "lengths_Å": {"Br160–H159": 3.9, "Si15–H159": 1.49, "Si11–Br160": 2.25}, "stiff_vibrations_per_cm": [2159, 2164, 2168], "bonded_neighbours_Å": {"Si11": "Br160 2.25, Si27 2.35, Si23 2.35, Si12 2.41", "Si15": "H159 1.49, Si27 2.36, Si31 2.36, Si16 2.41", "H159": "Si15 1.49", "Br160": "Si11 2.25"}, "loewdin_charges_e": {"Si11": 0.29, "Si15": 0.15, "H159": -0.04, "Br160": -0.2, "mean of all atoms": 0.04}, "gap_eV": {"r²SCAN+rVV10": 1.96, "HSE06-D3(BJ)": 2.42}, "band_edges_from_the_vacuum_eV": {"r²SCAN+rVV10": {"highest_filled": -5.47, "lowest_empty": -3.51}, "HSE06-D3(BJ)": {"highest_filled": -5.73, "lowest_empty": -3.31}}, "dipole_e_Å": 0.07}, {"state": "the path's start", "is": "a minimum", "energy_eV": 0.0, "lengths_Å": {"Br160–H159": 3.9, "Si15–H159": 1.49, "Si11–Br160": 2.25}}, {"state": "the saddle", "is": "a saddle", "energy_eV": 2.91, "lengths_Å": {"Br160–H159": 1.7, "Si15–H159": 1.73, "Si11–Br160": 4.03}, "angles_deg": {"Si15–H159–Br160": 162, "Si11–Br160–H159": 69}, "imaginary_wavenumber_per_cm": 140, "stiff_vibrations_per_cm": [2165, 2168], "bonded_neighbours_Å": {"Si11": "Si27 2.32, Si23 2.34, Si12 2.40", "Si15": "H159 1.73, Si27 2.34, Si31 2.35, Si16 2.41", "H159": "Br160 1.70, Si15 1.73", "Br160": "H159 1.70"}, "loewdin_charges_e": {"Si11": 0.11, "Si15": 0.09, "H159": 0.06, "Br160": -0.3, "mean of all atoms": 0.04}, "moments_muB": {"cell": 0.0, "Si11": 0.44, "Br160": -0.23, "Si15": -0.2}, "gap_eV": {"r²SCAN+rVV10": 0.5, "HSE06-D3(BJ)": 0.74}, "dipole_e_Å": -0.23}, {"state": "the path's end", "is": "a minimum", "energy_eV": 2.91, "lengths_Å": {"Br160–H159": 1.55, "Si15–H159": 1.94, "Si11–Br160": 4.09}, "stiff_vibrations_per_cm": [2162, 2165], "bonded_neighbours_Å": {"Si11": "Si27 2.33, Si23 2.34, Si12 2.40", "Si15": "Si27 2.34, Si31 2.34, Si16 2.40", "H159": "Br160 1.55", "Br160": "H159 1.55"}, "loewdin_charges_e": {"Si11": 0.06, "Si15": 0.06, "H159": 0.1, "Br160": -0.22, "mean of all atoms": 0.04}, "moments_muB": {"cell": 0.0, "Si11": 0.53, "Si15": -0.33, "Br160": -0.16}, "gap_eV": {"r²SCAN+rVV10": 0.75, "HSE06-D3(BJ)": 1.05}, "dipole_e_Å": -0.09}, {"state": "the surface after the step", "is": "a minimum", "stiff_vibrations_per_cm": [2157, 2159], "bonded_neighbours_Å": {"Si11": "Si27 2.34, Si23 2.34, Si12 2.40", "Si15": "Si27 2.34, Si31 2.34, Si16 2.40"}, "loewdin_charges_e": {"Si11": 0.03, "Si15": 0.03, "mean of all atoms": 0.04}, "moments_muB": {"cell": 0.0, "Si15": -0.57, "Si11": 0.57}, "gap_eV": {"r²SCAN+rVV10": 1.26, "HSE06-D3(BJ)": 1.58}, "band_edges_from_the_vacuum_eV": {"r²SCAN+rVV10": {"highest_filled": -5.15, "lowest_empty": -3.89}, "HSE06-D3(BJ)": {"highest_filled": -5.32, "lowest_empty": -3.74}}, "dipole_e_Å": 0.19}, {"state": "the leaving gas", "is": "a molecule of HBr", "lengths_Å": {"Br160–H159": 1.42}, "stiff_vibrations_per_cm": [2637], "bonded_neighbours_Å": {"H159": "Br160 1.42", "Br160": "H159 1.42"}, "loewdin_charges_e": {"H159": 0.22, "Br160": -0.14, "mean of all atoms": 0.04}, "homo_lumo_gap_eV": {"r²SCAN+rVV10": 6.8, "HSE06-D3(BJ)": 7.31}}]}, "structures": {"about": "Positions in Å of the reacting groups and the atoms that hold them, with the vacuum along +z. The slab is periodic in its plane, so two bonded atoms may be printed a cell apart. The minima and saddles are r²SCAN+rVV10's.", "the path's start": "Si11 8.41 7.69 14.94; Si12 10.82 7.69 14.99; Si15 8.40 11.53 14.99; Si16 10.81 11.53 14.99; Si23 7.79 5.75 13.75; Si27 7.79 9.62 13.75; Si31 7.80 13.45 13.77; H159 7.86 11.52 16.38; Br160 7.56 7.69 17.03", "the saddle": "Si11 8.45 7.71 14.83; Si12 10.84 7.69 14.98; Si15 8.41 11.52 14.93; Si16 10.82 11.53 14.99; Si23 7.78 5.75 13.76; Si27 7.77 9.63 13.72; Si31 7.79 13.46 13.77; H159 7.57 11.04 16.37; Br160 6.61 10.15 17.46", "the path's end": "Si11 8.43 7.69 14.90; Si12 10.83 7.69 14.98; Si15 8.43 11.53 14.90; Si16 10.83 11.53 14.99; Si23 7.78 5.75 13.76; Si27 7.77 9.60 13.74; Si31 7.78 13.47 13.76; H159 7.43 10.95 16.47; Br160 6.54 10.22 17.51"}, "run_times": ["relaxations with the learned potential PET-MAD and D3(BJ) (160 atoms): 21 s on 8 vCPUs (Intel Xeon).", "search for the step's paths with the learned potential PET-MAD and D3(BJ) (160 atoms): 819 s on 16 vCPUs (AMD EPYC).", "r²SCAN+rVV10 relaxation in our DFT code, with the learned potential PET-MAD choosing the steps, 6 runs (158 to 160 atoms): 84 to 283 s each on 16 vCPUs (AMD EPYC, Intel Xeon).", "r²SCAN+rVV10 single point in our DFT code, with a search for lower electronic states, 10 runs (158 to 160 atoms): 161 to 509 s each on 16 vCPUs (AMD EPYC).", "r²SCAN+rVV10 search for saddles and their ends in our DFT code, with the learned potential PET-MAD choosing the steps (160 atoms): 7,109 s on 16 vCPUs (AMD EPYC).", "r²SCAN+rVV10 relaxation of a molecule in our DFT code, with the learned potential PET-MAD choosing the steps (2 atoms): 27 s on 8 vCPUs (AMD EPYC).", "r²SCAN+rVV10 single point of a molecule in our DFT code, with a search for lower electronic states (2 atoms): 26 s on 8 vCPUs (AMD EPYC).", "rev-vdW-DF2 single point of a molecule in our DFT code, with a search for lower electronic states (2 atoms): 12 s on 8 vCPUs (AMD EPYC).", "RPBE single point of a molecule in our DFT code, with a search for lower electronic states (2 atoms): 11 s on 8 vCPUs (AMD EPYC).", "HSE06-D3(BJ) single point of a molecule in our DFT code, with a search for lower electronic states (2 atoms): 12 s on 8 vCPUs (AMD EPYC).", "rev-vdW-DF2 single point in our DFT code, with a search for lower electronic states (160 atoms): 125 s on 16 vCPUs (AMD EPYC).", "RPBE single point in our DFT code, with a search for lower electronic states (160 atoms): 84 s on 16 vCPUs (AMD EPYC).", "HSE06-D3(BJ) single point in our DFT code, with a search for lower electronic states (160 atoms): 26 s on one H200.", "rev-vdW-DF2 single points on 3 structures in our DFT code, with a search for lower electronic states (160 atoms): 650 s on 16 vCPUs (AMD EPYC).", "RPBE single points on 3 structures in our DFT code, with a search for lower electronic states (160 atoms): 534 s on 16 vCPUs (AMD EPYC).", "HSE06-D3(BJ) single points on 3 structures in our DFT code, with a search for lower electronic states (160 atoms): 85 s on one H200.", "r²SCAN+rVV10 force constants by finite differences in our DFT code, 4 runs (158 to 160 atoms): 1,033 to 4,727 s each on 16 vCPUs (AMD EPYC).", "r²SCAN+rVV10 force constants by finite differences in our DFT code (2 atoms): 25 s on 8 vCPUs (AMD EPYC)."]}